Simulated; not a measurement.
{"formula": "Bi2WO6", "space_group": "Pca2_1", "property": "point defect", "of": {"defect": "interstitial Bi"}, "method": {"name": "r²SCAN supercell at one k-point, searched from several starting structures in PBEsol, relaxed in VASP, given its energies by single points in our DFT code, corrected for its size, and set against HSE06's band edges", "program": "VASP 6.6.1 for the supercells' structures, with our DFT code for their energies, our DFT code for the band edges and the permittivity, and pydefect 0.10.1 for the correction", "known_error": "This sort of defect wasn't checked systematically, but donors' levels deeper than 0.1 eV were 0.4 eV from measured ones on average, and anion vacancies' 0.6 eV; formation energies were 0.5 eV off for Schottky and Frenkel pairs, nearly all in halides, and a like calculation of neutral oxygen vacancies was 0.8 eV off. All those tests but the oxygen vacancies' had VASP's energies for the supercells, and not our DFT code's. The cells weren't relaxed again in our DFT code, which would usually change the energies only slightly. A capture's relaxation and emission peak are more sensitive to that."}, "notes": ["Charges from +5 to +1 were calculated, in a supercell of 144 atoms whose images lie 11.0 Å apart. There, at one mean-value k-point, away from Γ, VASP relaxed 19 defect structures with PBEsol, and then, with r²SCAN, the best at each charge that the defect held. A relaxation stops, often at its first step in the second functional, once it is predicted to gain under 4 meV more in the first or 8 meV in the second, and that gain is counted. One that runs out of steps may have up to 50 meV left. The size correction (after Kumagai and Oba) uses a static permittivity of 34 to 49 by axis.", "Each charge's spin was chosen at a k-point that splits degenerate levels, and in PBEsol unless another came close there, so a higher one may be the true one. Only its likeliest places were calculated, so a lower one may have been missed. Only the nearest neighbours are listed, so longer bonds may be left out. In such a compound of Bi and W, HSE06's gap may be too wide as well as too narrow, and the levels' depths err with it. The edges' error also passes into the formation energies of charged states, and of those with a shallow or localised carrier."], "caution": "Some of these results are doubtful; see the notes after them.", "structure": {"cell": {"a": 5.48, "b": 16.569, "c": 5.5}, "sites": [["Bi", "4a", 0.0228, 0.0768, 0], ["Bi", "4a", 0.0242, 0.5768, 0.4917], ["W", "4a", -0.0042, 0.7503, 0.0297], ["O", "4a", 0.0701, 0.1422, 0.6092], ["O", "4a", 0.0755, 0.643, 0.0977], ["O", "4a", 0.2149, 0.7694, 0.7952], ["O", "4a", 0.2283, 0.2688, 0.8498], ["O", "4a", 0.2356, 1.0003, 0.2863], ["O", "4a", 0.2352, 0.5005, 0.7766]], "relaxed_in": "r²SCAN", "starting_structure": "a measured one from the Crystallography Open Database"}, "values": {"host_band_gap_eV": 3.35, "stable_charges": null, "transition_levels": [{"charges": "+5/+3", "above_valence_band_eV": 1.28, "below_conduction_band_eV": 2.07}, {"charges": "+3/+1", "above_valence_band_eV": null, "below_conduction_band_eV": null}], "formation_energy_with_fermi_level_at_valence_band_top_eV": {"+5": -5.25, "+4": -3.76, "+3": -2.68, "+2": null, "+1": 2.66}, "formation_energy_with_fermi_level_in_mid_gap_eV": 2.35, "growth_for_these_energies": {"favours_the_defect": "most", "chemical_potentials_from_elements_at_0_K_eV": {"Bi": 0.0}, "in_equilibrium_with": ["elemental Bi"]}, "opposite_growth": {"chemical_potentials_from_elements_at_0_K_eV": {"Bi": -2.0}, "in_equilibrium_with": ["O₂ gas at 1000 K and 1 bar", "solid Bi₂W₂O₉ from the Materials Project"], "adds_to_formation_energy_eV": 2.0}, "capture_of_a_carrier": {"charge_before": 5, "captures": "electron", "zero_phonon_line_eV": 1.86, "relaxation_energy_eV": 0.86, "mean_phonon_energy_meV": 61, "huang_rhys_factor": null, "classical_barrier_to_nonradiative_capture_eV": 0.3, "emission_peak_if_radiative_eV": 1.0, "emission_width_at_300_K_eV": 0.59}}, "ground_state": {"method": "r²SCAN", "program": "our DFT code", "energy_above_hull_meV_per_atom": 0, "magnetic_order": "none"}, "notes_on_the_results": {"notes": ["Aligned by the mean electrostatic potential, HSE06's valence-band top lies 0.54 eV below r²SCAN's, and its conduction-band bottom 0.33 eV above r²SCAN's, whose gap is 2.48 eV with the supercell's settings. These values leave out spin–orbit coupling, which narrows the ground state's gap by 0.03 eV. Unless it is said below, a deep level stays put while those edges move, so its depth changes by that edge's shift.", "The formation energies and levels are from single points in our DFT code with r²SCAN, at the same k-point, on the structures that VASP relaxed: the perfect cell's and the defect's at charges of +5, +4, +3, +2 and +1. The elements' energies are our DFT code's too, as the chemical potentials are. The structures, the spins, the orbitals that decide which states count, the band masses and the relaxation that follows a capture are VASP's. So are r²SCAN's own gap and band edges above.", "The level (+5/+3) takes more than one electron at once (negative U), and there the charge +4 lies 0.21 eV higher. It isn't known whether the defect can turn negative.", "At a charge of +3, it has 5 O at 2.18 to 2.60 Å, and one Bi atom has moved 0.7 Å away from it. At a charge of +1, it has 4 O at 2.23 to 2.57 Å, and one Bi atom has moved 1.5 Å away from it. At a charge of +5, it has 5 O at 2.03 to 2.07 Å, and one Bi atom has moved 1.3 Å away from it.", "At a charge of +5 the defect can capture an electron from the conduction-band bottom, which frees 1.86 eV. The atoms then move, by 5.8 amu^½ Å in mass-weighted distance, and give 0.86 eV to phonons, so the emission peaks at 1.00 eV. Of that relaxation, 0.14 eV is the correction for the cell's size, mostly for the ions' polarisation beyond it. The motion and its forces are only those within the cell. By the forces that set off that motion, the phonons' mean energy is 61 meV, and so the Huang–Rhys factor is 14. That makes the band 0.54 eV wide at half its height in the cold, and 0.59 eV at 300 K. The two states' parabolas cross 0.30 eV up, which is the classical barrier to capture without light. Any error in HSE06's gap passes into these energies. This capture is at the level (+5/+4), 1.49 eV above the valence-band top and 1.86 eV below the conduction-band bottom. That isn't among the levels above, since the state at a charge of +4 misses being stable by 0.21 eV where it comes nearest. In that state, with one unpaired electron and 78% of the atoms' spin on four O and one Bi, it has 5 O at 2.09 to 2.18 Å, and one Bi atom has moved 1.5 Å away from it. Stiff modes rule the phonons' mean energy, and far softer ones the atoms' motion, so that Huang–Rhys factor can't be trusted. In our tests in GaN, this method's emission peaks were 0.15 to 0.9 eV too low.", "At a charge of +5 the correction for the cell's size is 1.3 eV. It takes the charge as a point, and hasn't been tested here at so high a charge, so what rests on that state is less sure than usual.", "These further numbers aren't settled. With a calculated band mass of 3 free-electron masses, a hydrogen-like model would bind the electron at a charge of 0 by roughly 0.024 eV.", "No charge more negative than +1 was calculated. The defect may rearrange again to take more carriers, so which of those are stable isn't known.", "These numbers aren't settled, and are only for information. With the Fermi level at the valence-band top, the formation energy came out at 5.99 eV or less at a charge of 0. A bound isn't a run's energy, but that of the next charge with a weakly bound carrier added.", "O₂ is taken as no richer than at 1000 K and 1 bar, and all else is at 0 K. With the Fermi level near enough to the valence-band top its energy is below zero, so it would form until it had pushed the Fermi level back.", "At some charges this defect may be lower with a carrier that traps itself beside it, since such a trap wasn't sought at every charge. So the values that this is likeliest to change aren't given, and the others are for the structures that were found.", "The remaining notes are on the crystal's structure and ground state.", "Without spin–orbit coupling, a wide gap in r²SCAN of an oxide of Bi is typically within about 10% of the measured edge of absorption."]}, "run_times": {"this_property": ["Our DFT code, r²SCAN single point, 7 runs: from 54 s (36 atoms, 18 k-points) to 3.4 min (145 atoms, 1 k-point, spin-polarised, charged cell) on 4 vCPUs (Intel Xeon), summing to 14 min.", "Our DFT code, HSE06 single point with band energies (36 atoms, 18 k-points, bands at 1 k-point): 3.6 min on 16 vCPUs (AMD EPYC).", "Our DFT code, r²SCAN single point with band energies (36 atoms, 36 k-points, bands at 4 k-points): 41 s on 4 vCPUs (AMD EPYC).", "Our DFT code, r²SCAN DFPT Γ-point phonons, permittivity and Born charges with their ground state (36 atoms, 32 k-points, further k-points of its own for the field's response): 10 s on one H100 GPU.", "pydefect, finite-size charge corrections, 26 runs: 2 to 4 s each on 4 vCPUs (Intel Xeon), summing to 59 s.", "Its runs, timed or not, include those on the perfect crystal, and any on an element, but not those behind its hull of competing phases."]}}